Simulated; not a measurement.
{"material": "amorphous SiO₂/largely crystalline HfO₂ with an oxide layer of 75% Nb and 25% Ac", "family": "dipole layers between amorphous silica and largely crystalline hafnia", "design": {"dopant": "Ac", "codopant": "Nb", "share": 75}, "added_cations_1e14_per_cm2": {"Ac": 1.81, "Nb": 5.44}, "method": "Learned potentials made this structure. NEP89 quenched the two films, and PET-MAD relaxed them, and then, with every mass set to 25 u, melted the middle of the stack at 5000 K, held it at 3200 K for 4.5 ps, cooled it to 1400 K in 9 ps and then to 100 K, and relaxed it. r²SCAN at 500 eV (PAW, Γ point, dipole correction) then relaxed it for up to 12 steps, towards 0.12 eV/Å. Atoms tagged 0 stayed where the potentials put them, and those tagged 2 moved as one body. The undoped stacks' and crystalline oxides' values were calculated beforehand in the DFT code, with the same PAW files. A threshold shift is the vacuum step of a blank, which is the same stack with a layer of HfO₂, less this stack's.", "check_against_measurements": "This method missed its check: for six elements, differences between mean shifts were 0.32 V off, where 0.25 was allowed and predicting no change gives 0.44. That supports a large change's direction, and not its size. The other quantities are unchecked. No measured shift was compared for Ac. No measured shift was compared for Nb.", "limits": "There is no silicon channel, gate metal or fixed charge, and the layer was put at the interface by hand. The potentials have no explicit long-range electrostatics. PET-MAD's energies favour large dipoles more than r²SCAN's do, so it probably exaggerates differences between layers. The slab's free faces can set its gap. The melt's height is fixed by an assumed volume for each oxide, which the added thickness mostly repeats.", "note": "This is one small glass. Its step scatters from glass to glass by 0.6 to 1.2 V, depending on the layer, so only the mean of many is a prediction. A state's shares are as the DFT code divides it among the atoms, and another division would give other shares.", "zero_of_the_shifts": "The blank only adds HfO₂ to HfO₂, which should shift nothing, yet its vacuum step lies 0.26 ± 0.05 V from that of the stack with no layer, for an unknown cause. So the zero of these shifts is unsure by about that much, and those from the blank were mostly more negative than the measured ones. This layer's mean shift is negative from the blank and positive from the stack with no layer, so the calculation doesn't show which way it moves a threshold.", "threshold_shift_of_all_cells_V": {"mean": -0.181, "standard_error": 0.074, "cells": 128, "mean_from_the_stack_with_no_layer": 0.084}, "r2SCAN": {"vacuum_step_hafnia_less_silica_eV": -1.603, "slab_gap_eV": 3.502, "highest_filled_state_shares": {"O": 0.92, "Si": 0.03, "Hf": 0.02, "Nb": 0.01, "Ac": 0.03}, "lowest_empty_state_shares": {"O": 0.33, "Si": 0.0, "Hf": 0.07, "Nb": 0.61, "Ac": 0.0}, "threshold_shift_V": -0.396, "largest_force_left_eV_per_angstrom": 0.106, "dopants": {"Ac": {"effective_coordination_number": 4.62, "oxygen_bond_angstrom": 2.495, "share_of_its_oxygens_on_Si": 0.3, "share_of_its_oxygens_on_Hf": 0.3}, "Nb": {"effective_coordination_number": 4.61, "oxygen_bond_angstrom": 1.912, "share_of_its_oxygens_on_Si": 0.17, "share_of_its_oxygens_on_Hf": 0.54}}, "Si_O_Si_bridges": 45, "oxygens_on_one_Si": 6, "O_O_bonds": 0}, "HSE06_on_that_structure": {"vacuum_step_hafnia_less_silica_eV": -1.724, "slab_gap_eV": 4.607}, "structure_from_the_learned_potentials": {"cell_angstrom": [10.5, 10.5, 30.0], "elements": "O O O O Si O O Si O O O Si O O Si O O Si O O O O O O O O O O Si O Si O Si O O Si O Si O O O O Si O Si O O Si O O Si Si Si O O Si O O O O O Si Si O Si Si O Si Si Si O O O O O O O O O O O Hf Hf O Hf Hf O O O O O O O O O O O O O Hf O Hf O Hf O O O Hf O O O O Hf O O O O O Hf O Hf O Hf Hf Hf Hf Hf Hf Hf Hf O O O Hf Hf O O Hf O O O Hf O Hf O O O O O O O Nb O Nb Nb O O O O O O Nb O Nb Nb O Ac O Ac O", "tags": "10111101010011110011001101001001100010001001010101010111000000010100100111211111222121211122212122222212121112221111221211211111212212222222111211111111111111111111111111", "positions_angstrom": [[1.034, 2.05, 9.905], [8.316, 8.392, 5.589], [4.982, 3.875, 11.766], [1.59, 0.312, 12.362], [1.473, 1.838, 12.948], [8.034, 7.394, 12.249], [6.318, 6.711, 5.411], [4.25, 2.421, 11.915], [1.421, 1.264, 5.665], [4.408, 9.43, 10.486], [6.534, 1.057, 6.09], [5.37, 5.598, 6.102], [4.254, 1.531, 10.516], [4.491, 4.92, 9.495], [8.786, 8.644, 12.934], [0.104, 2.474, 12.301], [9.181, 1.003, 5.731], [1.27, 0.757, 8.962], [7.747, 9.878, 13.192], [8.919, 1.553, 10.39], [0.269, 9.429, 5.866], [5.67, 9.144, 5.898], [9.109, 8.007, 14.409], [3.325, 7.329, 9.435], [2.613, 5.385, 7.706], [6.604, 5.933, 10.657], [7.86, 4.992, 8.267], [8.038, 2.604, 7.448], [5.732, 4.551, 10.471], [3.978, 0.631, 5.866], [2.709, 4.539, 6.322], [9.12, 6.306, 10.044], [3.614, 8.051, 10.885], [3.137, 3.019, 6.619], [5.168, 0.045, 8.163], [8.206, 8.943, 8.49], [1.061, 9.959, 9.909], [0.126, 0.5, 6.248], [1.202, 4.577, 5.729], [2.591, 0.856, 8.035], [2.716, 2.732, 12.337], [9.595, 8.329, 7.911], [6.825, 8.054, 6.172], [4.225, 7.132, 12.02], [2.78, 1.459, 6.534], [6.568, 0.574, 10.218], [8.992, 4.563, 5.927], [7.831, 7.016, 10.693], [10.44, 6.802, 5.937], [6.744, 3.297, 10.038], [10.389, 5.257, 6.41], [1.053, 9.578, 11.496], [3.793, 6.082, 8.546], [10.138, 9.07, 12.135], [9.692, 3.913, 10.237], [7.354, 1.91, 10.683], [3.939, 5.173, 5.434], [8.042, 10.459, 7.924], [7.034, 8.044, 7.801], [0.086, 0.824, 7.861], [4.993, 6.322, 7.503], [9.786, 8.22, 6.296], [7.77, 4.099, 6.917], [7.886, 8.544, 10.035], [9.235, 4.966, 9.136], [5.039, 0.259, 9.792], [6.305, 4.276, 6.259], [5.329, 0.082, 6.54], [10.206, 2.486, 10.731], [7.97, 1.132, 6.812], [10.423, 5.112, 8.044], [2.125, 8.365, 11.598], [2.213, 5.773, 18.55], [2.121, 3.723, 20.508], [5.956, 7.158, 24.535], [10.138, 7.118, 20.918], [4.894, 3.653, 20.887], [7.49, 3.685, 20.814], [4.888, 0.132, 20.906], [2.483, 8.877, 18.944], [8.719, 1.906, 22.773], [1.999, 8.903, 24.161], [4.585, 0.155, 23.062], [4.844, 1.854, 18.999], [9.832, 3.656, 23.062], [6.253, 5.397, 20.476], [5.997, 5.401, 22.579], [10.218, 8.858, 18.988], [7.407, 0.252, 20.439], [7.386, 7.132, 20.76], [8.398, 7.152, 24.587], [3.146, 0.154, 24.586], [3.47, 5.405, 22.774], [9.897, 1.954, 19.159], [0.705, 7.156, 24.533], [8.993, 3.617, 17.241], [5.956, 3.654, 24.537], [0.748, 8.902, 22.576], [3.146, 3.654, 24.589], [1.998, 5.404, 24.161], [8.397, 0.154, 24.585], [7.251, 8.903, 24.163], [9.365, 6.962, 17.154], [1.999, 1.902, 24.161], [2.213, 7.113, 20.708], [0.747, 5.405, 22.575], [10.15, 0.115, 20.897], [1.084, 8.899, 20.484], [4.882, 7.161, 20.816], [3.469, 1.906, 22.773], [8.721, 8.904, 22.772], [8.718, 5.405, 22.771], [8.868, 7.139, 19.322], [5.697, 0.253, 15.237], [2.33, 1.82, 18.841], [6.972, 5.921, 15.774], [8.397, 3.656, 24.589], [5.997, 1.896, 22.579], [3.686, 7.234, 19.125], [0.746, 1.895, 22.577], [3.623, 3.49, 19.13], [4.222, 5.132, 14.931], [7.249, 1.902, 24.163], [6.3, 8.923, 20.435], [3.584, 0.138, 19.222], [1.073, 5.46, 20.482], [0.972, 1.873, 20.438], [5.143, 5.12, 16.61], [4.584, 3.655, 23.065], [6.23, 1.949, 20.472], [3.146, 7.154, 24.587], [5.997, 8.902, 22.579], [2.152, 0.164, 20.714], [9.835, 0.155, 23.06], [7.249, 5.404, 24.163], [3.469, 8.904, 22.772], [0.706, 3.656, 24.531], [4.584, 7.156, 23.062], [5.957, 0.155, 24.535], [0.705, 0.154, 24.533], [10.104, 3.736, 20.904], [8.942, 10.481, 19.111], [7.727, 8.777, 18.927], [9.835, 7.155, 23.06], [3.797, 10.447, 17.061], [6.837, 8.641, 16.3], [4.888, 1.628, 13.22], [7.369, 2.484, 18.774], [10.225, 5.359, 18.937], [8.354, 0.625, 17.286], [1.637, 1.802, 14.521], [4.872, 9.045, 16.373], [7.919, 1.866, 14.859], [0.858, 6.05, 17.067], [6.774, 0.906, 13.794], [6.11, 3.251, 16.429], [7.711, 5.383, 18.975], [7.233, 2.016, 12.284], [4.077, 8.607, 14.839], [1.016, 4.798, 15.874], [4.9, 5.315, 18.887], [7.77, 2.356, 16.767], [5.009, 8.982, 18.869], [8.058, 7.36, 15.868], [8.848, 3.721, 19.338], [3.655, 3.793, 17.175], [2.901, 6.708, 13.954], [1.616, 7.369, 16.121], [3.696, 1.989, 15.578], [4.496, 7.189, 17.075]]}, "structure_after_r2SCAN": {"cell_angstrom": [10.5, 10.5, 30.0], "elements": "O O O O Si O O Si O O O Si O O Si O O Si O O O O O O O O O O Si O Si O Si O O Si O Si O O O O Si O Si O O Si O O Si Si Si O O Si O O O O O Si Si O Si Si O Si Si Si O O O O O O O O O O O Hf Hf O Hf Hf O O O O O O O O O O O O O Hf O Hf O Hf O O O Hf O O O O Hf O O O O O Hf O Hf O Hf Hf Hf Hf Hf Hf Hf Hf O O O Hf Hf O O Hf O O O Hf O Hf O O O O O O O Nb O Nb Nb O O O O O O Nb O Nb Nb O Ac O Ac O", "tags": "10111101010011110011001101001001100010001001010101010111000000010100100111211111222121211122212122222212121112221111221211211111212212222222111211111111111111111111111111", "positions_angstrom": [[1.057, 2.053, 9.898], [8.316, 8.392, 5.589], [5.034, 3.873, 11.746], [1.625, 0.32, 12.359], [1.531, 1.844, 12.955], [8.076, 7.434, 12.247], [6.318, 6.711, 5.411], [4.325, 2.413, 11.9], [1.421, 1.264, 5.665], [4.459, 9.446, 10.47], [6.534, 1.057, 6.09], [5.37, 5.598, 6.102], [4.286, 1.546, 10.494], [4.499, 4.933, 9.498], [8.885, 8.698, 12.844], [0.166, 2.491, 12.296], [9.181, 1.003, 5.731], [1.27, 0.757, 8.962], [7.889, 9.958, 13.132], [8.966, 1.568, 10.344], [0.269, 9.429, 5.866], [5.67, 9.144, 5.898], [9.378, 8.107, 14.289], [3.334, 7.355, 9.4], [2.613, 5.385, 7.706], [6.639, 5.929, 10.661], [7.86, 4.992, 8.267], [8.038, 2.604, 7.448], [5.754, 4.564, 10.453], [3.978, 0.631, 5.866], [2.709, 4.539, 6.322], [9.129, 6.315, 10.037], [3.681, 8.06, 10.847], [3.137, 3.019, 6.619], [5.168, 0.045, 8.163], [8.206, 8.943, 8.49], [1.153, 9.947, 9.883], [0.126, 0.5, 6.248], [1.202, 4.577, 5.729], [2.591, 0.856, 8.035], [2.796, 2.705, 12.344], [9.595, 8.329, 7.911], [6.825, 8.054, 6.172], [4.352, 7.116, 11.915], [2.78, 1.459, 6.534], [6.603, 0.606, 10.219], [8.992, 4.563, 5.927], [7.848, 7.027, 10.697], [10.44, 6.802, 5.937], [6.754, 3.312, 9.974], [10.389, 5.257, 6.41], [1.14, 9.583, 11.467], [3.793, 6.082, 8.546], [10.179, 9.097, 11.967], [9.713, 3.931, 10.249], [7.404, 1.952, 10.631], [3.939, 5.173, 5.434], [8.042, 10.459, 7.924], [7.034, 8.044, 7.801], [0.086, 0.824, 7.861], [4.993, 6.322, 7.503], [9.786, 8.22, 6.296], [7.77, 4.099, 6.917], [7.879, 8.55, 10.03], [9.235, 4.966, 9.136], [5.075, 0.276, 9.785], [6.305, 4.276, 6.259], [5.329, 0.082, 6.54], [10.241, 2.501, 10.732], [7.97, 1.132, 6.812], [10.423, 5.112, 8.044], [2.221, 8.386, 11.608], [2.647, 6.021, 18.424], [2.644, 3.915, 20.39], [6.524, 7.344, 24.417], [10.675, 7.3, 20.796], [5.442, 3.825, 20.78], [8.03, 3.862, 20.706], [5.431, 0.3, 20.796], [2.982, 9.044, 18.868], [9.287, 2.092, 22.655], [2.567, 9.089, 24.044], [5.153, 0.34, 22.944], [5.359, 2.005, 18.89], [10.401, 3.842, 22.944], [6.77, 5.58, 20.356], [6.565, 5.587, 22.461], [10.723, 9.04, 18.871], [7.937, 0.435, 20.305], [7.914, 7.321, 20.656], [8.966, 7.338, 24.47], [3.714, 0.34, 24.468], [4.038, 5.59, 22.656], [10.422, 2.143, 19.021], [1.274, 7.342, 24.416], [9.472, 3.791, 17.114], [6.524, 3.84, 24.419], [1.316, 9.088, 22.459], [3.715, 3.84, 24.472], [2.566, 5.59, 24.044], [8.966, 0.339, 24.468], [7.819, 9.089, 24.045], [9.794, 7.138, 17.053], [2.567, 2.088, 24.044], [2.748, 7.281, 20.625], [1.315, 5.59, 22.457], [10.677, 0.309, 20.769], [1.598, 9.076, 20.365], [5.421, 7.345, 20.704], [4.037, 2.091, 22.655], [9.289, 9.089, 22.655], [9.286, 5.591, 22.654], [9.368, 7.326, 19.22], [5.983, 0.421, 15.226], [2.831, 1.99, 18.733], [7.381, 6.061, 15.707], [8.965, 3.841, 24.471], [6.565, 2.082, 22.462], [4.185, 7.4, 19.02], [1.314, 2.081, 22.46], [4.151, 3.638, 19.046], [4.626, 5.189, 14.833], [7.817, 2.088, 24.046], [6.81, 9.106, 20.302], [4.085, 0.306, 19.12], [1.589, 5.648, 20.349], [1.486, 2.055, 20.312], [5.547, 5.262, 16.484], [5.152, 3.841, 22.948], [6.762, 2.12, 20.348], [3.715, 7.339, 24.469], [6.566, 9.088, 22.461], [2.674, 0.347, 20.617], [10.403, 0.341, 22.942], [7.818, 5.59, 24.046], [4.037, 9.09, 22.654], [1.274, 3.842, 24.413], [5.153, 7.342, 22.945], [6.525, 0.341, 24.417], [1.274, 0.34, 24.416], [10.632, 3.915, 20.778], [9.447, 10.666, 18.966], [8.226, 8.955, 18.804], [10.403, 7.34, 22.942], [4.122, 10.58, 16.988], [7.19, 8.791, 16.219], [5.029, 1.633, 13.176], [7.867, 2.666, 18.664], [10.704, 5.528, 18.82], [8.805, 0.811, 17.175], [1.712, 1.844, 14.525], [5.214, 9.21, 16.249], [8.21, 1.974, 14.737], [1.276, 6.288, 16.961], [6.992, 1.026, 13.739], [6.564, 3.427, 16.399], [8.203, 5.57, 18.871], [7.351, 2.149, 12.226], [4.436, 8.75, 14.728], [1.53, 5.155, 15.638], [5.373, 5.485, 18.803], [8.22, 2.541, 16.633], [5.499, 9.146, 18.748], [8.421, 7.52, 15.812], [9.355, 3.897, 19.212], [4.057, 3.968, 17.114], [3.155, 6.764, 13.962], [1.986, 7.689, 16.145], [3.84, 2.146, 15.52], [4.883, 7.33, 16.96]]}, "run_times": ["melt and quench of 2 cells with the learned potential PET-MAD, 64 runs (170 atoms): 3,037 to 6,193 s each on 4 vCPUs (AMD EPYC, Intel Xeon).", "r²SCAN relaxation, 128 runs (170 atoms): 350 to 2,711 s each on 16 vCPUs (AMD EPYC, Intel Xeon).", "HSE06 single point, 4 runs (170 atoms): 1,071 to 3,193 s each on 16 vCPUs (AMD EPYC, Intel Xeon)."]}